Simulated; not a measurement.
{"material": "TaIr3", "structure_type": "space group Pm-3m", "space_group": "Pm-3m (221)", "method": "Plane-wave PAW DFT, on a perfect, fully ordered crystal. r²SCAN, PBEsol and RPBE each relaxed it at 0 K within its space group, and searched its primitive cell for a lower electronic or magnetic state. Each keeps its own lattice. The main method is r²SCAN, whose lattice and moments any further method takes, with no such search. Spin–orbit coupling is left out unless it's named. Each film or square line is a flawless single crystal at 295 K, with the bulk's bands, and with walls that are assumed to scatter every electron diffusely. Grain boundaries, liners, surface states and confinement are left out, so the narrowest widths only show that model's limit. It's solved in the relaxation-time approximation, in which each state takes the transport time of the nearest patch of the Fermi surface in the bulk's full Boltzmann solution for scattering by phonons. A mean is over 192 evenly spread orientations, as for long grains in series.", "lab_check": "This model passed its lab check on elemental metals' films. With diffuse faces the main method differed from 16 measured rises in resistivity of thin single-crystal films, of 6 elemental metals and nearly all from one laboratory, by 39% on average (12 too low), where our limit for passing is 50%, and gave about half of the one magnet's. It differed from 12 less certain values by a factor of 1.5 on average. An earlier study of this model missed a stricter limit on more films. Lines are unchecked. No compound has a firm check.", "conventional_cell_by_method": {"r²SCAN": {"a_A": 3.899}, "PBEsol": {"a_A": 3.8834}, "RPBE": {"a_A": 3.9399}}, "primitive_cell_in_r²SCAN": {"vectors_A": [[3.899, 0.0, 0.0], [0.0, 3.899, 0.0], [0.0, 0.0, 3.899]], "fractional_sites": [["Ta", 0.0, 0.0, 0.0], ["Ir", 0.0, 0.5, 0.5], ["Ir", 0.5, 0.0, 0.5], ["Ir", 0.5, 0.5, 0.0]]}, "largest_difference_from_a_fuller_solution_on_the_Cartesian_axes_at_5_to_20_nm_percent": {"r²SCAN": 0.4, "PBEsol": 0.5, "RPBE": 0.5, "r²SCAN with spin–orbit coupling": 0.4}, "widths_nm": [2, 3, 4, 5, 7, 10, 15, 20, 30, 50], "mean_resistivity_uohm_cm": {"r²SCAN": {"bulk": 7.72, "film": [35.4, 27.4, 23.2, 20.5, 17.2, 14.6, 12.5, 11.3, 10.1, 9.14], "line": [73.5, 52.2, 41.4, 34.9, 27.4, 21.6, 17.1, 14.7, 12.4, 10.5]}, "PBEsol": {"bulk": 7.86, "film": [34.1, 26.5, 22.4, 19.9, 16.8, 14.3, 12.3, 11.2, 10.1, 9.15], "line": [69.7, 49.6, 39.5, 33.3, 26.2, 20.8, 16.5, 14.4, 12.2, 10.4]}, "RPBE": {"bulk": 8.85, "film": [36.8, 28.7, 24.4, 21.6, 18.3, 15.7, 13.5, 12.4, 11.2, 10.2], "line": [74.0, 52.9, 42.2, 35.7, 28.2, 22.5, 18.0, 15.7, 13.4, 11.5]}, "r²SCAN with spin–orbit coupling": {"bulk": 9.26, "film": [38.6, 30.1, 25.5, 22.6, 19.1, 16.4, 14.1, 12.9, 11.7, 10.7], "line": [78.1, 55.7, 44.4, 37.5, 29.6, 23.5, 18.8, 16.4, 13.9, 12.0]}}, "least_and_most_of_the_orientations_tried_in_r²SCAN_uohm_cm": {"film": {"5 nm": [17.9, 22.1], "10 nm": [13.6, 15.3], "20 nm": [11.0, 11.6]}, "line": {"5 nm": [29.6, 37.3], "10 nm": [19.7, 22.5], "20 nm": [14.1, 15.0]}}, "by_top_face_in_r²SCAN_uohm_cm": {"(001), with the current along [100]": {"film": {"5 nm": 21.1, "10 nm": 14.9, "20 nm": 11.4}, "line": {"5 nm": 33.8, "10 nm": 21.3, "20 nm": 14.6}}, "(001), with the current at right angles to [100]": {"film": {"5 nm": 21.1, "10 nm": 14.9, "20 nm": 11.4}, "line": {"5 nm": 33.8, "10 nm": 21.3, "20 nm": 14.6}}, "(110), with the current along [001]": {"film": {"5 nm": 18.4, "10 nm": 13.8, "20 nm": 11.0}, "line": {"5 nm": 33.5, "10 nm": 21.1, "20 nm": 14.5}}, "(110), with the current at right angles to [001]": {"film": {"5 nm": 17.9, "10 nm": 13.6, "20 nm": 11.0}, "line": {"5 nm": 35.7, "10 nm": 21.9, "20 nm": 14.8}}, "(111), with the current along [10-1]": {"film": {"5 nm": 20.8, "10 nm": 14.8, "20 nm": 11.4}, "line": {"5 nm": 35.9, "10 nm": 22.0, "20 nm": 14.9}}, "(111), with the current at right angles to [10-1]": {"film": {"5 nm": 20.8, "10 nm": 14.8, "20 nm": 11.4}, "line": {"5 nm": 34.0, "10 nm": 21.2, "20 nm": 14.6}}}, "mean_resistivity_of_a_10_nm_line": {"range_across_methods_as_percent_of_their_mean": 12.0, "over_copper's_in_the_same_functional": {"r²SCAN": 2.66, "PBEsol": 2.59, "RPBE": 2.6, "r²SCAN with spin–orbit coupling": 2.9}}, "mean_resistivity_of_a_5_nm_line": {"range_across_methods_as_percent_of_their_mean": 12.0, "over_copper's_in_the_same_functional": {"r²SCAN": 2.41, "PBEsol": 2.32, "RPBE": 2.32, "r²SCAN with spin–orbit coupling": 2.59}}, "run_times": ["r²SCAN relaxation of the crystal, with a search for lower electronic states, in the DFT code (4 atoms): 31 s on 32 vCPUs (AMD EPYC).", "PBEsol relaxation of the crystal, with a search for lower electronic states, in the DFT code (4 atoms): 44 s on 32 vCPUs (Intel Xeon).", "RPBE relaxation of the crystal, with a search for lower electronic states, in the DFT code (4 atoms): 44 s on 32 vCPUs (Intel Xeon).", "r²SCAN phonons and phonon-limited resistivity, in the DFT code (4 atoms): 576 s on 32 vCPUs (Intel Xeon).", "PBEsol phonons and phonon-limited resistivity, in the DFT code (4 atoms): 418 s on 32 vCPUs (Intel Xeon).", "RPBE phonons and phonon-limited resistivity, in the DFT code (4 atoms): 47 s on one H100.", "r²SCAN with spin–orbit coupling phonons and phonon-limited resistivity, in the DFT code (4 atoms): 4,323 s on 32 vCPUs (Intel Xeon)."]}